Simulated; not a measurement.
{"formula": "CsAgZrSe2S", "space_group": "P2_1/m", "property": "electric field gradients and quadrupole couplings", "method": {"name": "r²SCAN+rVV10", "program": "dft", "known_error": "In our tests on 74 crystals, 83 quadrupole couplings of various elements lay typically 10% from the measured ones, and within 25% four times in five, though small ones can be far off."}, "notes": ["The gradients are for atoms at rest. Vzz is the tensor's principal value of largest size. A coupling is the size of eQVzz/h, for the isotope's tabulated quadrupole moment Q (Stone, IAEA, INDC(NDS)-0833, 2021). A site's number counts its element's sites in the structure's order.", "The remaining notes are on the crystal's structure and ground state.", "r²SCAN+rVV10 puts Cu's and Ag's filled d levels too high, so such a compound's gap is typically 0.6 to 1.1 eV too narrow, and can close."], "caution": "Some of these results are doubtful; see the notes after them.", "structure": {"cell": {"a": 9.043, "b": 3.987, "c": 9.961, "beta": 112.82}, "sites": [["Cs", "2e", 0.2455, 0.25, 0.2825], ["Ag", "2e", 0.0729, 0.25, 0.6059], ["Zr", "2e", 0.6908, 0.25, 0.1592], ["Se", "2e", 0.1229, 0.25, 0.8807], ["Se", "2e", 0.5239, 0.25, 0.8589], ["S", "2e", 0.7622, 0.25, 0.428]], "relaxed_in": "r²SCAN+rVV10", "starting_structure": "a calculated one from the Open Quantum Materials Database"}, "values": {"sites": {"Cs": {"Vzz_1e21_V_per_m2": -7.21, "asymmetry": 0.69, "isotope": "133Cs", "quadrupole_coupling_size_MHz": 0.598, "highest_NQR_line_MHz": 0.122}, "Ag": {"Vzz_1e21_V_per_m2": 1.18, "asymmetry": 0.21}, "Zr": {"Vzz_1e21_V_per_m2": -5.74, "asymmetry": 0.35, "isotope": "91Zr", "quadrupole_coupling_size_MHz": 24.4, "highest_NQR_line_MHz": 7.16}, "Se1": {"Vzz_1e21_V_per_m2": 9.7, "asymmetry": 0.51}, "Se2": {"Vzz_1e21_V_per_m2": -3.98, "asymmetry": 0.65}, "S": {"Vzz_1e21_V_per_m2": 5.94, "asymmetry": 0.8, "Vzz_axis": "at 78° to its shortest bond (to Zr)", "isotope": "33S", "quadrupole_coupling_size_MHz": 9.96, "highest_NQR_line_MHz": 5.49}}}, "ground_state": {"method": "r²SCAN+rVV10", "program": "dft", "energy_above_hull_meV_per_atom": 18, "magnetic_order": "none"}, "notes_on_the_results": {"notes": ["By Löwdin's projections, S's p orbital along the axis of Vzz holds 1.55 electrons, and the two across it 1.61 each on average. These counts move charge from anions to cations, so they compare only between sites with like neighbours, and to about 0.03 electron. In our tests an imbalance of under 0.2 electron followed the gradient poorly.", "Where the asymmetry is near 1, Vzz's sign and axis say little."]}, "run_times": {"this_property": ["r²SCAN+rVV10 single point with electric field gradients (12 atoms, 120 k-points): 14 s on 16 vCPUs (Intel Xeon).", "r²SCAN+rVV10 single point (12 atoms, 120 k-points): 18 s on 16 vCPUs (Intel Xeon).", "Together these used 8.5 vCPU-minutes."]}}